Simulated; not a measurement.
{"material": "amorphous SiO₂/largely crystalline HfO₂ with an oxide layer of Nb, at 10.9×10¹⁴ cations/cm²", "family": "thinner and thicker dipole layers between amorphous silica and largely crystalline hafnia", "design": {"dopant": "Nb", "codopant": null, "share": 50, "cations": 12}, "added_cations_1e14_per_cm2": {"Nb": 10.88}, "method": "Learned potentials made this structure. NEP89 quenched the two films, and PET-MAD relaxed them, and then, with every mass set to 25 u, melted the middle of the stack at 5000 K, held it at 3200 K for 4.5 ps, cooled it to 1400 K in 9 ps and then to 100 K, and relaxed it. r²SCAN at 500 eV (PAW, Γ point, dipole correction) then relaxed it for up to 12 steps, towards 0.12 eV/Å. Atoms tagged 0 stayed where the potentials put them, and those tagged 2 moved as one body. The undoped stacks' and crystalline oxides' values were calculated beforehand in the DFT code, with the same PAW files. A threshold shift is the vacuum step of a blank, which is the same stack with a layer of HfO₂, less this stack's. The blank's layer has as many cations as this one. What HSE06 adds to the blank is taken from a blank with eight. No cell was tested for whether bonds still join the silica to the hafnia.", "check_against_measurements": "At this dose the method failed its check. With La, Al and Y, mean shifts from the blank were 0.37 V off, where predicting no shift gives 0.29, though the three came out in the measured order. From the stack with no layer, which wasn't the check's zero, they were 0.20 V off. The measured values were interpolated or scaled from other doses, and the other elements and quantities are unchecked at this one. No measured shift was compared for Nb.", "limits": "There is no silicon channel, gate metal or fixed charge, and the layer was put at the interface by hand. The potentials have no explicit long-range electrostatics. PET-MAD's energies favour large dipoles more than r²SCAN's do, so it probably exaggerates differences between layers. The slab's free faces can set its gap. The melt's height is fixed by an assumed volume for each oxide, which the added thickness mostly repeats.", "note": "This is one small glass. Its step scatters from glass to glass by 0.6 to 1.2 V, depending on the layer, so only the mean of many is a prediction. A state's shares are as the DFT code divides it among the atoms, and another division would give other shares.", "zero_of_the_shifts": "The blank only adds HfO₂ to HfO₂, which should shift nothing, yet its vacuum step lies 0.41 ± 0.05 V from that of the stack with no layer, for an unknown cause. So the zero of these shifts is unsure by about that much, and those from the blank were mostly more negative than the measured ones.", "threshold_shift_of_all_cells_V": {"mean": -0.447, "standard_error": 0.063, "cells": 127, "mean_from_the_stack_with_no_layer": -0.03}, "r2SCAN": {"vacuum_step_hafnia_less_silica_eV": -1.092, "slab_gap_eV": 2.686, "highest_filled_state_shares": {"O": 0.95, "Si": 0.0, "Hf": 0.05, "Nb": 0.0}, "lowest_empty_state_shares": {"O": 0.34, "Si": 0.0, "Hf": 0.01, "Nb": 0.65}, "threshold_shift_V": -0.852, "largest_force_left_eV_per_angstrom": 0.067, "dopants": {"Nb": {"effective_coordination_number": 5.13, "oxygen_bond_angstrom": 1.952, "share_of_its_oxygens_on_Si": 0.1, "share_of_its_oxygens_on_Hf": 0.48}}, "Si_O_Si_bridges": 46, "oxygens_on_one_Si": 4, "O_O_bonds": 0}, "structure_from_the_learned_potentials": {"cell_angstrom": [10.5, 10.5, 31.0], "elements": "O O O O O Si Si O O O O O O O Si O O Si O O O Si Si Si Si O O Si O O O Si O Si O O O O O O O Si O O O Si O Si O O Si Si O O Si O Si O O Si Si O O O Si O Si O O Si O Si Hf Hf Hf Hf Hf O O O O Hf O O Hf O Hf Hf Hf O O O O Hf O Hf O O O O O O O O O O O O O O O Hf Hf O Hf O Hf O O O Hf O Hf O O O O Hf O Hf O Hf Hf Hf O O O O O O O O O Hf O O Nb Nb O O O O Nb O Nb O O O O Nb O O O Nb O Nb O O O O Nb O O Nb O Nb Nb O O O O O Nb O O O", "tags": "111011110011111000011110100010110000011011011000010000010010110001100001212121212122212122111222111222212211211212212212111122111111212212212211111111111111111111111111111111111111111111", "positions_angstrom": [[2.338, 9.845, 10.524], [2.43, 7.4, 10.198], [2.183, 4.354, 9.844], [6.349, 4.383, 5.654], [7.019, 8.732, 9.427], [3.314, 6.619, 11.302], [2.075, 4.193, 11.448], [4.378, 5.747, 10.45], [3.03, 7.819, 6.007], [0.044, 4.913, 8.385], [10.147, 0.375, 9.795], [8.954, 4.717, 12.134], [8.31, 9.927, 11.433], [6.088, 3.615, 9.824], [1.9, 10.258, 12.024], [4.617, 9.996, 6.175], [5.6, 1.878, 5.661], [1.66, 4.864, 8.441], [2.139, 3.711, 7.409], [2.237, 5.668, 12.074], [8.035, 7.279, 11.548], [7.832, 5.892, 12.386], [2.446, 8.748, 9.328], [7.954, 4.515, 5.919], [5.895, 5.227, 10.173], [3.749, 8.804, 8.356], [10.024, 2.492, 7.34], [2.183, 3.877, 5.788], [3.554, 2.801, 18.306], [4.959, 3.397, 7.734], [0.315, 0.019, 12.227], [9.572, 3.421, 11.397], [3.728, 3.622, 5.358], [8.817, 10.15, 6.055], [9.662, 0.844, 5.323], [1.021, 2.878, 5.193], [1.15, 9.013, 8.353], [7.018, 10.474, 15.084], [6.47, 6.251, 9.036], [2.187, 6.271, 7.846], [0.668, 3.466, 11.732], [4.042, 1.958, 11.78], [5.723, 0.973, 8.133], [9.566, 8.349, 9.74], [2.062, 9.239, 13.31], [6.803, 7.678, 8.206], [1.872, 5.429, 5.379], [10.202, 9.527, 8.837], [5.679, 7.827, 7.036], [1.674, 8.337, 20.261], [5.149, 3.364, 6.106], [10.038, 2.383, 5.712], [9.385, 9.998, 7.556], [8.171, 4.303, 7.534], [5.798, 0.552, 6.551], [4.43, 1.75, 10.197], [9.48, 3.697, 8.282], [8.848, 3.365, 5.172], [9.079, 1.932, 11.854], [4.233, 8.568, 6.841], [8.185, 8.537, 10.587], [9.188, 3.344, 9.815], [7.244, 10.468, 6.171], [8.555, 5.945, 5.402], [9.135, 7.288, 6.121], [3.384, 3.413, 11.967], [5.33, 2.402, 8.98], [8.223, 7.359, 7.48], [0.26, 7.228, 6.299], [1.817, 6.752, 6.334], [8.934, 8.699, 5.32], [9.547, 0.478, 11.315], [1.032, 1.298, 25.391], [5.461, 4.688, 21.713], [3.626, 3.048, 24.306], [0.125, 8.333, 21.673], [8.875, 6.548, 24.283], [6.438, 2.946, 21.734], [2.51, 4.796, 24.011], [6.006, 7.663, 17.199], [7.755, 4.798, 23.999], [2.814, 3.16, 20.433], [4.997, 3.052, 25.78], [7.439, 10.042, 25.816], [6.291, 1.296, 25.403], [9.431, 8.353, 19.978], [3.627, 6.549, 24.304], [2.696, 3.299, 16.595], [8.873, 10.047, 24.282], [2.184, 3.045, 25.828], [6.478, 6.512, 22.068], [1.125, 6.493, 21.886], [0.387, 7.662, 16.223], [6.292, 4.797, 25.4], [10.241, 3.047, 25.758], [1.036, 4.795, 25.393], [8.526, 6.523, 18.384], [3.994, 1.401, 20.363], [1.262, 2.899, 21.727], [5.036, 1.304, 23.821], [5.037, 8.298, 23.82], [7.44, 6.548, 25.814], [2.182, 6.548, 25.82], [3.936, 9.967, 22.14], [7.756, 8.297, 23.996], [10.284, 1.301, 23.802], [6.769, 5.106, 20.099], [9.294, 3.033, 22.178], [10.284, 8.302, 23.803], [8.078, 9.515, 18.041], [6.522, 10.037, 21.843], [6.293, 8.295, 25.398], [4.391, 8.312, 18.043], [7.44, 3.049, 25.816], [1.036, 8.299, 25.391], [3.877, 6.642, 22.161], [3.625, 10.051, 24.303], [4.996, 10.051, 25.775], [4.182, 8.212, 20.139], [2.181, 10.048, 25.824], [2.747, 10.031, 20.502], [9.065, 6.661, 22.115], [5.46, 1.291, 21.785], [9.348, 0.893, 19.9], [10.242, 6.549, 25.758], [4.996, 6.549, 25.78], [1.489, 1.161, 19.71], [5.409, 8.242, 21.764], [1.168, 10.186, 21.852], [2.674, 6.504, 20.492], [0.536, 6.712, 18.336], [0.11, 4.64, 21.726], [8.873, 3.048, 24.283], [10.378, 1.324, 21.642], [2.508, 1.3, 24.008], [10.284, 4.796, 23.805], [2.107, 7.16, 14.633], [2.511, 8.301, 24.01], [5.034, 4.802, 23.82], [9.126, 10.008, 22.073], [10.24, 10.053, 25.757], [7.755, 1.297, 24.005], [1.508, 4.774, 20.035], [7.946, 9.932, 20.25], [6.518, 5.299, 11.665], [5.393, 7.407, 14.678], [0.194, 1.228, 18.275], [6.898, 6.829, 15.699], [3.12, 6.731, 18.333], [3.337, 8.227, 16.338], [3.742, 10.185, 18.57], [2.846, 1.003, 12.297], [10.116, 4.877, 18.36], [6.698, 2.549, 15.174], [7.367, 3.352, 16.685], [1.184, 4.698, 17.117], [5.234, 1.688, 12.867], [8.732, 1.528, 16.925], [6.862, 8.121, 20.179], [3.763, 8.203, 14.247], [4.015, 4.811, 20.304], [6.335, 0.711, 19.641], [10.287, 3.077, 18.83], [0.48, 8.479, 14.382], [6.596, 5.092, 16.321], [7.869, 6.471, 20.515], [3.902, 3.102, 22.194], [8.417, 7.986, 16.124], [7.636, 6.184, 13.969], [9.886, 9.958, 15.065], [8.41, 10.293, 16.224], [3.233, 5.202, 16.013], [0.031, 9.887, 17.806], [2.092, 6.524, 16.684], [3.858, 2.277, 15.288], [4.988, 1.317, 18.464], [5.272, 1.176, 14.727], [1.258, 1.891, 16.88], [6.288, 2.853, 18.056], [9.425, 5.14, 20.181], [3.966, 7.598, 12.42], [4.381, 9.994, 14.396], [9.596, 8.008, 17.85], [10.023, 7.561, 13.329], [5.295, 0.659, 16.807], [9.01, 4.334, 16.93]]}, "structure_after_r2SCAN": {"cell_angstrom": [10.5, 10.5, 31.0], "elements": "O O O O O Si Si O O O O O O O Si O O Si O O O Si Si Si Si O O Si O O O Si O Si O O O O O O O Si O O O Si O Si O O Si Si O O Si O Si O O Si Si O O O Si O Si O O Si O Si Hf Hf Hf Hf Hf O O O O Hf O O Hf O Hf Hf Hf O O O O Hf O Hf O O O O O O O O O O O O O O O Hf Hf O Hf O Hf O O O Hf O Hf O O O O Hf O Hf O Hf Hf Hf O O O O O O O O O Hf O O Nb Nb O O O O Nb O Nb O O O O Nb O O O Nb O Nb O O O O Nb O O Nb O Nb Nb O O O O O Nb O O O", "tags": "111011110011111000011110100010110000011011011000010000010010110001100001212121212122212122111222111222212211211212212212111122111111212212212211111111111111111111111111111111111111111111", "positions_angstrom": [[2.422, 9.889, 10.46], [2.445, 7.405, 10.181], [2.174, 4.315, 9.831], [6.349, 4.383, 5.654], [7.016, 8.733, 9.429], [3.381, 6.564, 11.19], [2.124, 4.172, 11.434], [4.38, 5.648, 10.308], [3.03, 7.819, 6.007], [0.044, 4.913, 8.385], [10.172, 0.361, 9.799], [9.006, 4.676, 12.0], [8.366, 9.891, 11.447], [6.162, 3.566, 9.786], [2.009, 10.25, 11.971], [4.617, 9.996, 6.175], [5.6, 1.878, 5.661], [1.66, 4.864, 8.441], [2.139, 3.711, 7.409], [2.305, 5.659, 12.013], [8.049, 7.251, 11.494], [7.889, 5.834, 12.264], [2.451, 8.753, 9.31], [7.954, 4.515, 5.919], [5.924, 5.178, 10.106], [3.749, 8.804, 8.356], [10.024, 2.492, 7.34], [2.183, 3.877, 5.788], [3.858, 2.677, 17.977], [4.959, 3.397, 7.734], [0.412, -0.068, 12.196], [9.644, 3.349, 11.366], [3.728, 3.622, 5.358], [8.817, 10.15, 6.055], [9.662, 0.844, 5.323], [1.021, 2.878, 5.193], [1.15, 9.013, 8.353], [7.303, 10.398, 14.724], [6.499, 6.236, 9.008], [2.187, 6.271, 7.846], [0.731, 3.424, 11.746], [4.082, 1.963, 11.712], [5.723, 0.973, 8.133], [9.574, 8.337, 9.72], [2.278, 9.158, 13.157], [6.803, 7.678, 8.206], [1.872, 5.429, 5.379], [10.202, 9.527, 8.837], [5.679, 7.827, 7.036], [2.009, 8.211, 19.936], [5.149, 3.364, 6.106], [10.038, 2.383, 5.712], [9.385, 9.998, 7.556], [8.171, 4.303, 7.534], [5.798, 0.552, 6.551], [4.355, 1.798, 10.114], [9.48, 3.697, 8.282], [8.848, 3.365, 5.172], [9.17, 1.878, 11.887], [4.233, 8.568, 6.841], [8.2, 8.526, 10.568], [9.249, 3.243, 9.795], [7.244, 10.468, 6.171], [8.555, 5.945, 5.402], [9.135, 7.288, 6.121], [3.442, 3.417, 11.977], [5.336, 2.394, 8.955], [8.223, 7.359, 7.48], [0.26, 7.228, 6.299], [1.817, 6.752, 6.334], [8.934, 8.699, 5.32], [9.618, 0.424, 11.333], [1.413, 1.162, 25.055], [5.81, 4.554, 21.377], [4.007, 2.912, 23.97], [0.471, 8.201, 21.339], [9.255, 6.412, 23.947], [6.789, 2.813, 21.403], [2.891, 4.66, 23.675], [6.275, 7.57, 17.018], [8.136, 4.663, 23.663], [3.172, 3.042, 20.089], [5.378, 2.916, 25.444], [7.82, 9.906, 25.48], [6.672, 1.16, 25.067], [9.766, 8.219, 19.644], [4.008, 6.414, 23.968], [2.982, 3.168, 16.284], [9.253, 9.912, 23.946], [2.564, 2.909, 25.492], [6.847, 6.374, 21.748], [1.48, 6.353, 21.551], [0.613, 7.462, 15.93], [6.672, 4.662, 25.064], [10.622, 2.911, 25.422], [1.417, 4.659, 25.057], [8.829, 6.387, 18.039], [4.318, 1.275, 20.035], [1.611, 2.749, 21.362], [5.417, 1.168, 23.485], [5.418, 8.162, 23.484], [7.821, 6.412, 25.478], [2.563, 6.412, 25.484], [4.303, 9.841, 21.811], [8.137, 8.161, 23.66], [10.664, 1.165, 23.466], [7.115, 4.961, 19.764], [9.656, 2.904, 21.837], [10.665, 8.166, 23.467], [8.339, 9.418, 17.76], [6.882, 9.909, 21.53], [6.674, 8.159, 25.062], [4.623, 8.227, 17.75], [7.82, 2.913, 25.48], [1.416, 8.163, 25.055], [4.25, 6.506, 21.819], [4.006, 9.915, 23.967], [5.376, 9.915, 25.439], [4.505, 8.108, 19.824], [2.562, 9.912, 25.488], [3.08, 9.908, 20.198], [9.427, 6.54, 21.778], [5.806, 1.16, 21.45], [9.669, 0.769, 19.582], [10.623, 6.413, 25.422], [5.377, 6.413, 25.444], [1.802, 1.013, 19.349], [5.767, 8.115, 21.435], [1.522, 10.065, 21.527], [3.012, 6.371, 20.168], [0.842, 6.583, 18.048], [0.467, 4.496, 21.385], [9.254, 2.913, 23.947], [10.72, 1.188, 21.315], [2.889, 1.164, 23.672], [10.665, 4.66, 23.469], [2.37, 7.018, 14.381], [2.892, 8.166, 23.674], [5.415, 4.666, 23.484], [9.49, 9.862, 21.738], [10.621, 9.918, 25.421], [8.136, 1.161, 23.669], [1.846, 4.638, 19.694], [8.274, 9.806, 19.92], [6.533, 5.273, 11.603], [5.616, 7.263, 14.54], [0.5, 1.119, 17.954], [7.159, 6.696, 15.569], [3.421, 6.598, 18.015], [3.536, 8.17, 16.075], [3.991, 10.092, 18.249], [2.895, 1.027, 12.283], [10.402, 4.772, 18.028], [6.968, 2.465, 14.871], [7.668, 3.208, 16.399], [1.455, 4.572, 16.778], [5.389, 1.629, 12.621], [8.975, 1.42, 16.59], [7.206, 7.987, 19.87], [4.043, 8.101, 14.051], [4.362, 4.688, 19.962], [6.629, 0.556, 19.329], [10.571, 2.946, 18.477], [0.702, 8.336, 14.134], [6.853, 4.956, 16.159], [8.2, 6.333, 20.204], [4.263, 2.974, 21.85], [8.668, 7.912, 15.865], [7.829, 6.076, 13.852], [10.122, 9.822, 14.799], [8.652, 10.17, 15.935], [3.531, 5.07, 15.704], [0.264, 9.767, 17.443], [2.373, 6.375, 16.375], [4.164, 2.121, 15.055], [5.296, 1.181, 18.147], [5.584, 1.052, 14.45], [1.536, 1.768, 16.539], [6.598, 2.695, 17.77], [9.753, 5.002, 19.858], [4.185, 7.506, 12.227], [4.683, 9.876, 14.097], [9.908, 7.9, 17.546], [10.274, 7.441, 13.034], [5.632, 0.454, 16.519], [9.303, 4.221, 16.6]]}, "run_times": ["melt and quench of 2 cells with the learned potential PET-MAD, 64 runs (186 atoms): 3,165 to 6,610 s each on 4 vCPUs (AMD EPYC, Intel Xeon).", "r²SCAN relaxation, 128 runs (186 atoms): 113 to 1,153 s each on 16 vCPUs (AMD EPYC, Intel Xeon).", "HSE06 single point, 4 runs (186 atoms): 591 to 1,228 s each on 16 vCPUs (AMD EPYC, Intel Xeon)."]}